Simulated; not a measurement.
{"formula": "CsCo2P2", "space_group": "I4/mmm", "property": "relaxed structure and formation energy", "method": {"name": "r²SCAN", "program": "dft", "known_error": "On compounds other than oxides and halides in our tests, it missed measured formation enthalpies by 0.06 eV per atom and volumes by 1.6% on average. Its competing phases and elements may have used one too. Put on one zero, their energies agreed within 0.13 meV per atom in nine of ten, but about one magnetic run in fifty ended in another state."}, "notes": ["A learned potential took the relaxation's first steps, and DFT finished it. No distortion of lower symmetry was looked for, except any that an order of spins or orbitals brings, so the crystal may be unstable against one.", "The hull is built from a list of measured and predicted phases of these elements, in the same method. Most of those were relaxed by a learned potential and then loosely by DFT, which in a few left the potential's cell as it was.", "In our tests the cohesive energies of 22 transition metals missed by 0.4 eV per atom on average, and a compound carries its elements' errors in proportion.", "The states at the Fermi level are averaged over about 0.1 eV.", "The formation energy is relative to bcc Cs, ferromagnetic fcc Co (lower in r²SCAN than its usual form) and black P (measured enthalpies usually start from red P or else from white P, which lies higher).", "Our list of phases has no other structure of this formula, so none was compared.", "r²SCAN puts the magnetic metals Cr, Fe and Co too low in energy beside many of their compounds, so one that has been made can seem unstable, most of all where that element is among its competing phases. In our tests, the formation energies of CoSb, Co₂P, Zr₂Co, HfCo₂, FeGe, FeSi and Cr₃Si lay about 0.1 to 0.2 eV per atom above measured ones, but those of Pt's alloys with Cr or Fe (CrPt₃, FePt, FePt₃ and Fe₃Pt) lay about as far below."], "values": {"formation_energy_eV_per_atom": -0.573, "energy_above_hull_meV_per_atom": 0, "cohesive_energy_eV_per_atom": 3.95, "band_gap_eV": 0.0, "states_at_fermi_level_per_eV_per_atom": 0.36, "unenhanced_sommerfeld_coefficient_mJ_per_K2_per_mol_of_atoms": 0.85, "density_g_per_cm3": 5.28, "volume_Å3_per_atom": 19.66, "magnetic_order": "none", "dimensions_of_bonding": 3, "is_polar": false, "nearest_neighbours_Å": {"Co–P": 2.18, "Cs–P": 3.58}, "neighbours": {"Cs": "8 P at 3.58 Å [distorted CsP₈ cube]", "Co": "4 P at 2.18 Å and 4 Co at 2.60 Å [CoP₄ tetrahedron, angles 107 to 114°]", "P": "4 Co at 2.18 Å and 4 Cs at 3.58 Å"}, "shortest_distances_of_other_pairs_Å": {"Cs–Cs": 3.67}, "lowest_mixture_of_other_formulas": [{"formula": "Co2P", "space_group": "Fm-3m", "share_of_atoms": 0.45, "formation_energy_eV_per_atom": -0.455, "structure_is_by_analogy": true}, {"formula": "CsCoP", "space_group": "P4/nmm", "share_of_atoms": 0.3, "formation_energy_eV_per_atom": -0.478, "structure_is_by_analogy": true}, {"formula": "Cs2P3", "space_group": "Fmmm", "share_of_atoms": 0.25, "formation_energy_eV_per_atom": -0.614, "structure_is_from": "the Materials Project"}], "energy_above_that_mixture_meV_per_atom": -71}, "structure": {"cell": {"a": 3.67, "c": 14.594}, "sites": [["Cs", "2a", 0, 0, 0], ["Co", "4d", 0, 0.5, 0.25], ["P", "4e", 0, 0, 0.3309]], "relaxed_in": "r²SCAN", "before_relaxation": {"source": "a calculated one from the Materials Cloud three-dimensional crystals database, as copied in the data set Massive Atomic Diversity", "space_group": "I4/mmm", "cell": {"a": 3.636, "c": 14.255}, "sites": [["Cs", "2a", 0, 0, 0], ["Co", "4d", 0, 0.5, 0.25], ["P", "4e", 0, 0, 0.3338]]}}, "notes_on_the_results": {"notes": ["The Co₂P in the mixture lies 50 meV per atom below a measured form, which is in space group Pnma (COD 9009202).", "The relaxed crystal is itself among the listed phases, one built by analogy with a form of CsFe₂P₂.", "No lower state came from starting with parallel or opposed spins. The relaxation ended with a net 0.08 μB in its cell of 5 atoms, which counts as only a trace, so the final run had no spin."]}, "run_times": {"relaxation_and_ground_state": ["r²SCAN single point, 11 runs: from 7 s (5 atoms, 512 k-points, light settings) to 21 s (10 atoms, 256 k-points, spin-polarised, light settings) on 4 vCPUs (AMD EPYC), summing to 2.1 min.", "r²SCAN single point (10 atoms, 288 k-points, spin-polarised, light settings): 10 s on 16 vCPUs (AMD EPYC).", "r²SCAN relaxation, 2 runs (5 atoms, 400 k-points, spin-polarised, 6 steps): 21 to 22 s each on 4 vCPUs (AMD EPYC).", "r²SCAN relaxation (5 atoms, 1,125 k-points, 5 steps): 6 s on 16 vCPUs (AMD EPYC).", "r²SCAN single point with band energies (5 atoms, 512 k-points, bands at 184 k-points): 14 s on 4 vCPUs (AMD EPYC).", "Together these used 16 vCPU-minutes."]}}